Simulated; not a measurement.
{"formula": "Sr2RhZrO6", "space_group": "Fm-3m", "property": "Bader charges", "method": {"name": "r²SCAN, with Bader's analysis of the density", "program": "our DFT code", "known_error": "In our tests on over 100 crystals, our DFT code's and VASP's mean charges of an element differed by 0.01 e in the median, and by about 0.3 e at most, in perchlorates, where our DFT code's match a calculation with all the electrons."}, "notes": ["A Bader charge is not an oxidation state: in a salt it's usually smaller, and in an alloy it also counts how the atoms share the space.", "Our own script averages the atoms' charges, and gives any maximum of the density on a bond between two like atoms of a non-metal or metalloid to those atoms.", "Electrons between the atoms, as in an electride, count as an atom's unless the density has a maximum there.", "The remaining notes are on the crystal's structure and ground state.", "Without a U, r²SCAN can turn an insulating oxide or halide with moments into a metal.", "r²SCAN can give a metal moments that are too large, or that the real one lacks, and can choose the wrong order."], "caution": "The crystal's structure or ground state is in some doubt; see the notes after the results.", "structure": {"cell": {"a": 8.045}, "sites": [["Sr", "8c", 0.25, 0.25, 0.25], ["Rh", "4a", 0, 0, 0], ["Zr", "4b", 0.5, 0.5, 0.5], ["O", "24e", 0.2446, 0, 0]], "relaxed_in": "r²SCAN", "starting_structure": "a calculated one from the Alexandria database"}, "values": {"mean_charges_e": {"Sr": 1.64, "Rh": 1.68, "Zr": 2.59, "O": -1.26}, "mean_basin_volumes_Å3": {"Sr": 16.5, "Rh": 10.3, "Zr": 9.6, "O": 12.9}}, "ground_state": {"method": "r²SCAN", "program": "our DFT code", "energy_above_hull_meV_per_atom": 9, "magnetic_order": "ferromagnetic"}, "notes_on_the_results": {"notes": ["The remaining notes are on the crystal's structure and ground state.", "The crystal lies 9 meV per atom above another structure of this formula, one built by analogy with a form of Sr₂ZrVO₆, in space group P-1.", "The Rh ions lie on a symmetry axis and, by a rough count from the net moment, may have their d level partly filled. Uniform strains that split it led to no clearly lower state, but no run started from a Jahn–Teller distortion that alternates from ion to ion. So r²SCAN could have missed a gap that needs such a distortion, or an order of the orbitals or charges.", "The ground state leaves out spin–orbit coupling, which is strong on Rh, and can change or remove the moments, and with them the order and any gap."]}, "run_times": {"this_property": ["Our DFT code, r²SCAN single point with Bader charges (10 atoms, 1,024 k-points, spin-polarised): 39 s on 4 vCPUs (Intel Xeon)."]}}